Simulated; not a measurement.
{"formula": "C32H30Ag2N4O8", "space_group": "P-1", "property": "band gap", "method": {"name": "HSE06, without phonons or spin–orbit coupling, but for the values that name the coupling", "program": "dft", "known_error": "In our tests on 80 compounds of Cu or Ag, HSE06 missed the measured gap by 0.35 eV on average, and was usually too narrow."}, "notes": ["Coordinates of k are in the reciprocal axes of the conventional cell."], "values": {"band_gap_eV": 2.75, "gap_type": "indirect, but nearly direct", "valence_top_at": "zone-boundary point k = (0, 0, 0.5)", "conduction_bottom_at": "zone-boundary point k = (0, 0.5, 0)", "least_direct_gap_eV": 2.78, "least_direct_gap_at": "zone-boundary point k = (0, 0.5, 0)", "band_gap_with_spin_orbit_eV": 2.73}, "structure": {"cell": {"a": 6.877, "b": 9.302, "c": 11.355, "alpha": 89.28, "beta": 95.56, "gamma": 107.85}, "sites": [["Ag", "2i", 0.2567, 0.4823, 0.458], ["C", "2i", 0.1363, 0.3515, 0.0803], ["C", "2i", 0.1428, 0.3523, 0.2026], ["C", "2i", 0.1439, 0.3557, 0.8208], ["C", "2i", 0.1493, 0.3623, 0.6995], ["C", "2i", 0.2439, 0.9677, 0.3063], ["C", "2i", 0.2346, 0.4856, 0.891], ["C", "2i", 0.2373, 0.4819, 0.0213], ["C", "2i", 0.2854, 0.9926, 0.0903], ["C", "2i", 0.324, 0.6168, 0.7101], ["C", "2i", 0.3255, 0.6186, 0.8319], ["C", "2i", 0.3438, 0.601, 0.2139], ["C", "2i", 0.3429, 0.6086, 0.0923], ["C", "2i", 0.3073, 0.0055, 0.8735], ["C", "2i", 0.3725, 0.983, 0.2036], ["C", "2i", 0.3955, 0.9995, 0.9907], ["C", "2i", 0.4205, 0.0152, 0.779], ["O", "2i", 0.0086, 0.1696, 0.4524], ["O", "2i", 0.0757, 0.995, 0.2859], ["O", "2i", 0.3097, 0.9261, 0.4041], ["O", "2i", 0.4352, 0.2446, 0.5295], ["N", "2i", 0.2379, 0.4906, 0.6443], ["N", "2i", 0.245, 0.4753, 0.2691], ["H", "2i", 0.0116, 0.0892, 0.3977], ["H", "2i", 0.1081, 0.8729, 0.5007], ["H", "2i", 0.048, 0.2485, 0.0327], ["H", "2i", 0.0648, 0.2524, 0.2496], ["H", "2i", 0.071, 0.247, 0.8577], ["H", "2i", 0.0835, 0.2617, 0.6447], ["H", "2i", 0.1279, 0.9946, 0.078], ["H", "2i", 0.1482, 1.0026, 0.8568], ["H", "2i", 0.2888, 0.1965, 0.5082], ["H", "2i", 0.3953, 0.7179, 0.6622], ["H", "2i", 0.3981, 0.7249, 0.8787], ["H", "2i", 0.4284, 0.714, 0.0551], ["H", "2i", 0.428, 0.6968, 0.271], ["H", "2i", 0.3513, 0.0208, 0.6898], ["H", "2i", 0.5004, 0.8351, 0.4567]], "relaxed_in": "r²SCAN+rVV10", "starting_structure": "a measured one from the Crystallography Open Database"}, "ground_state": {"method": "r²SCAN+rVV10", "program": "dft", "energy_above_hull_meV_per_atom": 186, "band_gap_eV": 1.63, "magnetic_order": "none"}, "notes_on_the_results": {"notes": ["The gap with spin–orbit coupling is HSE06's, less the 0.02 eV that the coupling takes from the gap in r²SCAN on this structure.", "The remaining notes are on the crystal's structure and ground state.", "Its volume ends 7% smaller than in the measured structure from which it began. The calculation leaves out thermal and zero-point expansion."]}, "run_times": {"this_property": ["HSE06 single point with band energies (76 atoms, 18 k-points, bands at 6 k-points): 40 s on 32 vCPUs (AMD EPYC).", "r²SCAN single point, 2 runs (76 atoms): 10 s (18 k-points) and 47 s (72 k-points) on 16 vCPUs (AMD EPYC).", "r²SCAN single point with band energies, 2 runs (76 atoms, 18 k-points): 32 s (bands at 62 k-points) and 49 s (bands at 95 k-points) on 16 vCPUs (AMD EPYC).", "r²SCAN+SOC single point with band energies (76 atoms, 18 k-points, with a search for the band edges over many further k-points): 38 s on 16 vCPUs (AMD EPYC).", "Together these used 68 vCPU-minutes.", "Of these, the runs added for a study of the band edges with spin–orbit coupling (methods run: r²SCAN, r²SCAN+SOC) used 47 vCPU-minutes.", "A calculation may also rest on runs that weren't added for it."]}}